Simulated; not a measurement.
{"formula": "NaYbS2", "space_group": "R-3m", "property": "relaxed structure and ground state", "method": {"name": "AM05", "program": "VASP 6.6.1", "in_general": "The crystal is relaxed with density functional theory in VASP, a plane-wave PAW code, using AM05, a GGA functional, with spin. DFT starts from a learned potential's guess (PET-MAD or PET-OMat) where that lies near the starting structure, and from the starting structure too where the guess goes far. A few collinear magnetic orders are tried wherever a moment survives, and the relaxation keeps the starting symmetry unless such an order lowers it. All this is at 0 K, for perfectly ordered crystals, without zero-point energy, spin–orbit coupling, a Hubbard U or long-range dispersion forces. VASP gives the energies, forces and stresses, and our own optimiser moves the atoms and the cell, with the stress corrected for the finite cutoff.", "caveats": ["The ground state's runs didn't search the filling of the open d or f shell, so a state of lower energy, perhaps with a gap, may have been missed."]}, "notes": ["Yb's 4f electrons are in the valence. Functionals often place such levels poorly, and we haven't tested AM05 on them."], "caution": "Some of these results are doubtful; see the notes after them.", "structure": {"cell": {"a": 3.905, "c": 19.865}, "sites": [["Na", "3a", 0, 0, 0], ["Yb", "3b", 0, 0, 0.5], ["S", "6c", 0, 0, 0.2411]], "relaxed_in": "AM05", "starting_structure": "a measured one from the Crystallography Open Database", "before_relaxation": {"space_group": "R-3m", "cell": {"a": 3.901, "c": 19.736}, "sites": [["Na", "3a", 0, 0, 0], ["Yb", "3b", 0, 0, 0.5], ["S", "6c", 0, 0, 0.2428]]}}, "values": {"volume_Å3_per_atom": 21.86, "density_g_per_cm3": 4.94, "band_gap_eV": 0.0, "magnetic_order": "antiferromagnetic", "net_spin_moment_μB_per_formula_unit": 0.0, "largest_atomic_spin_moment_μB": 0.49}, "measured": ["Measured at 293 K: a = 3.901 Å and c = 19.736 Å (Schleid and Lissner, European Journal of Solid State and Inorganic Chemistry 30, 829, 1993; COD 4030532). The relaxed volume is 0.9% larger. In the measured cell, the relaxed fractional coordinates put every atom within 0.04 Å of its measured place."], "notes_on_the_results": {"notes": ["Relaxed NaYbS₂: space group R-3m, 4 atoms in the primitive cell, 21.86 Å³ per atom, 4.94 g/cm³", "Neighbours: Na has 6 S at 2.90 Å [NaS₆ octahedron, angles 84 to 96°]. Yb has 6 S at 2.70 Å [YbS₆ octahedron]. S has 3 Yb at 2.70 Å and 3 Na at 2.90 Å. The shortest Na–Na distance is 3.90 Å and Yb–Yb 3.90 Å.", "Elemental S couldn't be calculated in AM05, so there is no formation energy.", "Magnetism: undecided, since the lowest states are too close to rank with confidence. One has a net moment of 0.7 μB per formula unit, and the results here are for another, which is antiferromagnetic, with no net moment. Spins are parallel out to 6.76 Å, and opposed in all of the Yb–Yb pairs at 6.99 Å and in none at 7.81 Å. The spins form alternating (001) layers, 6.6 Å apart. The moments within atomic spheres, whose radii are about 0.4 of each atom's shortest bond and so grow with it, are Yb ±0.49, S ±0.08 μB.", "This is the lowest state found from 12 collinear starts. On the structure relaxed from parallel spins, rougher runs with fewer k-points give the states these energies in meV per Yb, by the share of Yb–Yb pairs that are opposed: this order (none at 3.90 Å, none at 6.76 Å and all at 6.99 Å), −3.9; parallel, 0; 2/3 at 3.90 Å, 2/3 at 6.76 Å and half at 6.99 Å, +11.9; 2/3 at 3.90 Å, 2/3 at 6.76 Å and 2/3 at 6.99 Å, +12.1. With the full k-points, and relaxed only where that promised a gain, this state lies 3.5 meV per Yb below parallel spins. Relaxing this order promised next to no gain, so its structure is the one to which the parallel start relaxed. The list leaves out further states, from +12.4 up.", "Band gap (AM05): none, so it is a metal. The density of states at the Fermi level, averaged over about 0.1 eV, is 1.38 per eV per atom."]}, "run_times": {"this_calculation": ["VASP, AM05 single point, 15 runs: from 16 s (4 atoms, 64 k-points, spin-polarised, light settings) to 3.2 min (8 atoms, 675 k-points, spin-polarised) on 16 vCPUs, summing to 19 min.", "VASP, AM05 single point, 3 runs (16 atoms, 64 k-points, spin-polarised, light settings): 2.0 to 3.2 min each on 32 vCPUs (Intel Xeon), summing to 8.3 min.", "The learned potential PET-OMat, finite-difference Hessian to precondition DFT's relaxation, 3 runs (4 atoms): 9 to 10 s each on 4 vCPUs (Intel Xeon), summing to 29 s.", "VASP, AM05 relaxation, 3 runs (4 atoms, spin-polarised): from 2.4 min (242 k-points, 5 steps) to 4.7 min (1,372 k-points, 3 steps) on 16 vCPUs, summing to 10 min.", "VASP, AM05 single point with band energies (8 atoms, 675 k-points, bands at 88 k-points, spin-polarised): 3.8 min on 16 vCPUs (Intel Xeon).", "Together these used 13 vCPU-hours."]}}